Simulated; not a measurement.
{"conductor": "Cu (fcc)", "boundary": "Σ19 (331)[1-10] symmetric tilt boundary", "disorientation_deg": 26.5, "guest": "Mg", "series": ["The resistance that guests add to the Σ19 (331)[1-10] symmetric tilt boundary of Cu (fcc)", "The resistance that Mg adds to conductors' grain boundaries"], "method": "Landauer transmission at zero bias between two semi-infinite perfect crystals, from plane-wave PAW DFT in our DFT code, in r²SCAN, PBEsol and LAK (the meta-GGA of Lebeda, Aschebrock and Kümmel), all on one structure. The junction's potential comes from a slab of 130 atoms, with about 15 Å or more of each crystal, k-points that span 38 Å or more, a Gaussian smearing of 0.1 eV and no search for lower electronic states. Each crystal's potential comes from a bulk run of its own. The plane waves fade out smoothly around 450 eV in r²SCAN, 360 eV in PBEsol and 570 eV in LAK. The conductance per area, G, is averaged over the electrons' energies at 300 K, with the atoms at rest, and is summed over 965 inequivalent k-points in r²SCAN, which the program refined. With G₁ and G₂ the perfect crystals' ballistic conductances, the specific resistance is 1/G − (1/G₁ + 1/G₂)/2, a formula that takes the arriving electrons' directions to be randomised. 1 fΩ m² is 10⁻¹⁵ Ω m². Those sizes and methods are of the cell with 3.59 guests per nm². The clean boundary has the same cutoffs, in its own repeat.", "structure_found_by": "The clean boundary is flat, ordered and at 0 K. 4,883 trials on interatomic potentials, ranked by the learned potential PET-MAD, proposed its forms. r²SCAN relaxed the best in a periodic bicrystal, whose boundaries are about 12 Å apart, and this is the lowest that ended soundly, or the simplest that ties with it. It was then set between two perfect crystals at r²SCAN's lattice, which were held at the offset of that bicrystal's grains, and r²SCAN relaxed the 24 Å between them again, in a slab with about 7 Å or more of each. At 0.9 guests per nm², a learned potential proposed the guest's sites, r²SCAN relaxed 7 of them, and the lowest sound one was taken. Each denser cell starts from that site in a smaller repeat, with no new search, so it needn't be the lowest form at its coverage, and whether it would form wasn't calculated. Every cell was relaxed as a bicrystal with guests at one of its two boundaries, whose grains could part and slide, and then between perfect crystals as the clean one was. The guests are an ordered array, and not a random one. The dilute guest had no moment over 0.1 μB, so no cell has spin.", "tests": "On 15 ordered grain boundaries in 11 conductors, 25 Å of each crystal in the slab changed the resistance by at most 0.5%. Relaxing a region about 10 Å thicker around each of those boundaries changed its resistance by at most 2%. As a second code, SIESTA with TBtrans repeated 200 of our smaller ordered boundaries in PBEsol, on the same structures and by the same formula. Of those, 95 had a guest, and 183 were drawn at random. It gave no result on 2 more. Our DFT code's whole resistance differed from SIESTA's by a median 1.3%, and by at most 20%. In seven null tests, in which the guest was the host's own atom in a shaken supercell, the resistance came within 1.5% of the clean boundary's, and our margin for a real change is twice that. Without the refined run, what the guests add in the main method moved by a median 0.2% of the clean boundary's resistance, and by at most 3%, in 51 cells of 19 cases. A null test at copper's coherent twin was then 3.6% off, so without that run the margin is 7% at a boundary that reflects under a tenth.", "lab_check": "We found no usable measurement of what a known amount of an impurity adds to a boundary's resistance. On elemental metals' clean boundaries this method missed its lab check, as in earlier studies, since real polycrystals resisted up to several times as much.", "the_dilute_site": {"about": "In r²SCAN, PBEsol and RPBE, on r²SCAN's structures, scaled to each method's lattice, at a fixed length and at 0 K. A negative energy favours the boundary over the guest's lowest site in the bulk. In 20 tests, twice the area moved such an energy by about 0.04 eV on average (3 to 6% of the mean size), and by 0.2 eV at most. The lab check above isn't of these energies.", "sort": "in place of Cu", "distance_from_the_boundary's_plane_A": 2.28, "segregation_energy_eV": {"r²SCAN": -0.35, "PBEsol": -0.37, "RPBE": -0.3}}, "by_coverage": [{"guests_per_nm2": 0.9, "guests'_spacing_along_their_rows_and_between_those_A": [10.1, 11.0], "doubts": ["Some of these results are doubtful; see the notes after them."], "results": {"r²SCAN": {"specific_resistance_fOhm_m2": 0.253, "conductance_per_fOhm_m2": 0.8947, "perfect_crystal's_ballistic_conductance_per_fOhm_m2": 1.16, "percent_of_channels_reflected": 22.6, "program's_estimate_of_the_k_sum's_error_in_the_conductance_percent": 0.5}, "PBEsol": {"specific_resistance_fOhm_m2": 0.249, "conductance_per_fOhm_m2": 0.8981, "perfect_crystal's_ballistic_conductance_per_fOhm_m2": 1.16, "percent_of_channels_reflected": 22.4, "program's_estimate_of_the_k_sum's_error_in_the_conductance_percent": 0.5}, "LAK": {"specific_resistance_fOhm_m2": 0.263, "conductance_per_fOhm_m2": 0.885, "perfect_crystal's_ballistic_conductance_per_fOhm_m2": 1.15, "percent_of_channels_reflected": 23.3, "program's_estimate_of_the_k_sum's_error_in_the_conductance_percent": 0.6}}, "clean_boundary's_specific_resistance_fOhm_m2": {"r²SCAN": 0.255, "PBEsol": 0.252, "LAK": 0.264}, "added_resistance_fOhm_m2": {"r²SCAN": -0.002, "PBEsol": -0.002, "LAK": -0.001}, "added_as_percent_of_the_clean": {"r²SCAN": -1, "PBEsol": -1, "LAK": 0}, "agreement": "The change is within our margin of 3% in every method.", "in_r²SCAN": {"guest's_neighbours_within_1.25_times_its_shortest_bonds_A": {"Cu": [2.58, 2.58, 2.63, 2.63, 2.63, 2.63, 2.66, 2.66, 2.67, 2.67, 2.76, 2.77, 2.77]}, "widening_over_the_clean_boundary_A": 0.03, "grains'_slide_from_the_start_A": 0.04, "largest_change_in_a_distance_under_3.5_A_from_the_start_A": 0.03, "guest's_Bader_charge_e": 1.59}, "notes_on_the_results": {"doubts": ["In r²SCAN and PBEsol and LAK this cell or the clean one lacks the second, refined self-consistent run, so their difference is less sure."]}}, {"guests_per_nm2": 3.59, "guests'_spacing_along_their_rows_and_between_those_A": [2.5, 11.0], "doubts": ["Some of these results are doubtful; see the notes after them."], "results": {"r²SCAN": {"specific_resistance_fOhm_m2": 0.234, "conductance_per_fOhm_m2": 0.9106, "perfect_crystal's_ballistic_conductance_per_fOhm_m2": 1.16, "percent_of_channels_reflected": 21.3, "program's_estimate_of_the_k_sum's_error_in_the_conductance_percent": 0.5}, "PBEsol": {"specific_resistance_fOhm_m2": 0.23, "conductance_per_fOhm_m2": 0.9143, "perfect_crystal's_ballistic_conductance_per_fOhm_m2": 1.16, "percent_of_channels_reflected": 21.0, "program's_estimate_of_the_k_sum's_error_in_the_conductance_percent": 0.4}, "LAK": {"specific_resistance_fOhm_m2": 0.244, "conductance_per_fOhm_m2": 0.9013, "perfect_crystal's_ballistic_conductance_per_fOhm_m2": 1.15, "percent_of_channels_reflected": 22.0, "program's_estimate_of_the_k_sum's_error_in_the_conductance_percent": 0.5}}, "clean_boundary's_specific_resistance_fOhm_m2": {"r²SCAN": 0.255, "PBEsol": 0.252, "LAK": 0.264}, "added_resistance_fOhm_m2": {"r²SCAN": -0.021, "PBEsol": -0.022, "LAK": -0.02}, "added_as_percent_of_the_clean": {"r²SCAN": -8, "PBEsol": -9, "LAK": -8}, "agreement": "All 3 methods with a value have it lower the resistance, by 8% to 9%.", "in_r²SCAN": {"guest's_neighbours_within_1.25_times_its_shortest_bonds_A": {"Mg": [2.53, 2.53], "Cu": [2.72, 2.72, 2.72, 2.72, 2.76, 2.76, 2.78, 2.78, 2.79, 2.79, 2.88]}, "widening_over_the_clean_boundary_A": 0.14, "grains'_slide_from_the_start_A": 0.34, "largest_change_in_a_distance_under_3.5_A_from_the_start_A": 0.45, "guest's_Bader_charge_e": 1.53}, "notes_on_the_results": {"doubts": ["In r²SCAN and PBEsol and LAK this cell or the clean one lacks the second, refined self-consistent run, so their difference is less sure."]}}], "the_boundary": {"about": "In r²SCAN, for the clean boundary in the periodic bicrystal. A bond joins atoms within 3.05 Å. An atom is disturbed if its neighbours lie, as a root mean square, over a tenth of the shortest bond from their places in either grain.", "lattice_constants_A": [3.576, 3.576, 3.576], "energy_J_m2": 0.893, "excess_volume_A3_per_A2": 0.22, "repeat's_area_A2": 27.9, "the_boundary's_plane_is": "a glide plane", "disturbed_atoms_per_nm2": 43.1, "net_bonds_missing_per_nm2": 21.5, "shortest_distances_A": {"bicrystal": {"Cu–Cu": 2.39}, "bulk": {"Cu–Cu": 2.53}}}, "structure_at_3.59_guests_per_nm2": {"guest's_place_among_the_atoms_between_counted_from_0": 23, "repeat_in_the_plane_A": [[2.5284, 0.0, 0.0], [0.0, 11.0209, 0.0]], "lower_crystal": {"fills_the_heights_below_A": -0.317, "vectors_A": [[-2.5284, 0.0, 0.0], [-1.2642, -5.5105, 0.0], [1.2642, 2.0302, 0.8203]], "atoms_A": [["Cu", 0.0, 2.747, 5.835]]}, "atoms_between_A": [["Cu", 1.264, 10.583, 0.09], ["Cu", 0.0, 5.066, 0.091], ["Cu", 0.0, 1.584, 0.916], ["Cu", 1.264, 7.106, 0.907], ["Cu", 1.264, 3.607, 1.734], ["Cu", 0.0, 9.144, 1.725], ["Cu", 0.0, 5.657, 2.536], ["Cu", 1.264, 0.141, 2.567], ["Cu", 1.264, 7.715, 3.358], ["Cu", 0.0, 2.145, 3.396], ["Cu", 0.0, 9.737, 4.209], ["Cu", 1.264, 4.194, 4.169], ["Cu", 1.264, 0.695, 5.083], ["Cu", 0.0, 6.269, 4.96], ["Cu", 0.0, 2.722, 5.835], ["Cu", 1.264, 8.323, 5.831], ["Cu", 1.264, 4.789, 6.553], ["Cu", 0.0, 10.304, 6.784], ["Cu", 0.0, 6.841, 7.372], ["Cu", 1.264, 1.302, 7.583], ["Cu", 0.0, 3.364, 8.228], ["Cu", 1.264, 8.813, 8.375], ["Cu", 1.264, 5.372, 8.927], ["Mg", 0.0, 10.881, 9.609], ["Cu", 0.0, 7.232, 9.847], ["Cu", 1.264, 2.231, 10.039], ["Cu", 0.0, 4.282, 10.684], ["Cu", 1.264, 8.898, 11.052], ["Cu", 1.264, 6.23, 11.748], ["Cu", 1.264, 0.754, 11.919], ["Cu", 1.264, 4.002, 12.745], ["Cu", 0.0, 9.89, 12.865], ["Cu", 1.264, 7.851, 13.516], ["Cu", 0.0, 2.112, 13.604], ["Cu", 0.0, 5.723, 14.139], ["Cu", 1.264, 0.196, 14.497], ["Cu", 1.264, 3.689, 15.174], ["Cu", 0.0, 9.177, 15.255], ["Cu", 1.264, 7.102, 15.922], ["Cu", 0.0, 1.671, 16.075], ["Cu", 0.0, 5.126, 16.776], ["Cu", 1.264, 10.635, 16.895], ["Cu", 0.0, 8.563, 17.643], ["Cu", 1.264, 3.124, 17.666], ["Cu", 0.0, 1.081, 18.505], ["Cu", 1.264, 6.553, 18.435], ["Cu", 1.264, 10.039, 19.3], ["Cu", 0.0, 4.554, 19.289], ["Cu", 0.0, 8.005, 20.101], ["Cu", 1.264, 2.526, 20.126], ["Cu", 1.264, 5.991, 20.927], ["Cu", 0.0, 0.479, 20.94], ["Cu", 0.0, 3.967, 21.76], ["Cu", 1.264, 9.462, 21.753], ["Cu", 1.264, 1.931, 22.578], ["Cu", 0.0, 7.437, 22.573], ["Cu", 0.0, 10.919, 23.395], ["Cu", 1.264, 5.413, 23.396]], "upper_crystal": {"fills_the_heights_above_A": 23.803, "vectors_A": [[2.5284, 0.0, 0.0], [1.2642, 5.5105, 0.0], [-1.2642, -2.0302, 0.8203]], "atoms_A": [["Cu", 1.264, 3.091, 17.651]]}}, "run_times": ["r²SCAN relaxation between two leads, in our DFT code (94 atoms): 16 s on one H200.", "r²SCAN relaxation of a bicrystal and its third vector, in our DFT code, 2 runs (224 atoms): 126 to 503 s each on 32 vCPUs (AMD EPYC 9755, Intel Xeon).", "r²SCAN relaxation between two leads, in our DFT code, in which at least one calculation stopped for want of memory: 597 s on 32 vCPUs (AMD EPYC 9755).", "r²SCAN relaxation between two leads, in our DFT code (376 atoms): 48 s on one H100.", "r²SCAN transmission in our DFT code (520 atoms): 911 s on one H100.", "PBEsol transmission in our DFT code (520 atoms): 911 s on one H100.", "LAK transmission in our DFT code (520 atoms): 2,075 s on one H100.", "r²SCAN transmission in our DFT code, 2 runs (130 atoms): 806 to 3,041 s each on 32 vCPUs (Intel Xeon).", "PBEsol transmission in our DFT code, 2 runs (130 atoms): 418 to 1,770 s each on 32 vCPUs (AMD EPYC).", "LAK transmission in our DFT code, 2 runs (130 atoms): 1,317 to 2,647 s each on 32 vCPUs (AMD EPYC 9755, Intel Xeon).", "r²SCAN relaxation of a bicrystal and its third vector, in our DFT code, 2 runs (56 atoms): 52 to 161 s each on 16 vCPUs (AMD EPYC 9755, Intel Xeon 6975P-C).", "r²SCAN relaxation between two leads, in our DFT code (94 atoms): 355 s on 32 vCPUs (Intel Xeon)."]}